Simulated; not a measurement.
{"formula": "Y(SeO3)F", "space_group": "P2_1/m", "property": "vacancy", "of": {"defect": "Y vacancy", "charge": 0}, "method": {"name": "r²SCAN supercell, relaxed in a fixed cell", "program": "dft", "known_error": "In 25 pure metals the vacancy's energy was 0.3 eV from the measured one on average and up to 1.1 eV off, and five vacancies other than O's in compounds with a gap were 0.2 to 1.1 eV too low; no alloy or metallic compound was checked, and of magnetic compounds only two oxides, whose O vacancies were 0.3 and 0.9 eV too high."}, "notes": ["Only the neutral defect was calculated, though in a crystal with a gap a charged one may cost less.", "The remaining notes are on the crystal's structure and ground state.", "A real form can lie above another if it is made at high pressure or temperature. DFT can also misrank two forms, as r²SCAN puts rutile above anatase, and hcp Co above bcc.", "The gap in r²SCAN is typically 20 to 30% too narrow, by our tests."], "caution": "The crystal's structure or ground state is in some doubt; see the notes after the results.", "values": {"formation_energy_with_its_atom_put_in_its_element_eV": null, "element_as": null, "change_of_net_moment_muB": null}, "structure": {"cell": {"a": 4.387, "b": 7.013, "c": 6.562, "beta": 95.62}, "sites": [["Y", "2e", 0.0397, 0.25, 0.1326], ["Se", "2e", 0.8175, 0.25, 0.6486], ["O", "2e", 0.0777, 0.25, 0.4796], ["O", "4f", 0.0564, 0.574, 0.1806], ["F", "2e", 0.5392, 0.25, 0.1412]], "relaxed_in": "r²SCAN", "starting_structure": "a calculated one from the Materials Project"}, "ground_state": {"method": "r²SCAN", "program": "dft", "energy_above_hull_meV_per_atom": 11, "magnetic_order": "none"}, "notes_on_the_results": {"notes": ["Its energy isn't settled. Of the 35 atoms over 5.2 Å away, it moves 2 by more than the 0.5 Å that is allowed. The largest such move is F's 0.67 Å, so the supercell may be too small for it, or the crystal unstable. In a supercell of 72 atoms that repeats every 10.8 Å, the calculation gave 15.52 eV for the vacancy, against hcp Y (space group P6_3/mmc, ferromagnetic in r²SCAN, unlike the real metal; the moments lower that metal by about 40 meV per Y atom). The cell's net moment changed by 1.00 μB. A lone vacancy's energy in this crystal may be very different, so nothing here counts as a value. A learned potential (PET-OMat) gave DFT its first guess. Eight further starting structures for DFT had a new bond between two of the vacancy's anions, or one anion moved into the empty site. One of the second kind gave the lowest form.", "The remaining notes are on the crystal's structure and ground state.", "Another structure of this formula, one from the Materials Project in space group P2_1/c, lies 7 meV per atom below the crystal."]}, "run_times": {"this_property": ["The learned potential PET-OMat, relaxations of a supercell with a vacancy (71 atoms, 1 defect position): 2.8 min on 16 vCPUs (AMD EPYC).", "r²SCAN relaxation in a fixed cell, 23 runs (9 k-points): from 61 s (71 atoms, 12 steps) to 4.7 min (71 atoms, spin-polarised, 22 steps) on 16 vCPUs (AMD EPYC), summing to 46 min.", "r²SCAN single point, 25 runs (71 atoms, spin-polarised): from 30 s (9 k-points) to 74 s (16 k-points) on 16 vCPUs (AMD EPYC), summing to 18 min.", "r²SCAN single point, 2 runs (12 atoms): 8 s (54 k-points) and 11 s (96 k-points) on 4 vCPUs (AMD EPYC).", "Together these used 18 vCPU-hours.", "Its runs, timed or not, include those on the perfect crystal, but not any shared ones behind its element's energy."]}}